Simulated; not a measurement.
{"formula": "Tl2NiRh3F12", "space_group": "R-3m", "property": "band gap", "method": {"name": "HSE06, without phonons or spin–orbit coupling", "program": "dft", "known_error": "In our tests HSE06 and r²SCAN disagreed on which magnets are half-metals, as on Co₂MnSi and Co₂FeSi, and we have no test of one spin's gap against measurement."}, "notes": ["HSE06 exaggerates a metal's splitting of the spins, and can make a half-metal of one that really has no such gap, or no moments.", "The calculation keeps the crystal's symmetry, so it could miss a gap that needs orbitals or charges to order, or atoms to pair.", "Spin–orbit coupling, which is left out, can open a gap in a partly filled 4d or 5d shell.", "An atomic sphere holds only a third to three quarters of a 4d or 5d ion's spin.", "The remaining notes are on the crystal's structure and ground state.", "r²SCAN+U can choose the wrong magnetic order, or give one to a crystal that really has none."], "caution": "The crystal's structure or ground state is in some doubt; see the notes after the results.", "structure": {"cell": {"a": 7.426, "c": 17.835}, "sites": [["Tl", "6c", 0, 0, 0.3435], ["Ni", "3a", 0, 0, 0], ["Rh", "9d", 0.5, 0, 0.5], ["F", "18h", 0.1317, 0.8683, 0.9418], ["F", "18h", 0.1305, 0.8695, 0.198]], "relaxed_in": "r²SCAN+U (U = 2.4 eV on Ni)", "starting_structure": "a calculated one from the Alexandria database"}, "values": {"band_gap_eV": 0.0, "gap_of_one_spin_eV": 3.56, "sizes_of_the_largest_moments_within_atomic_spheres_μB": {"Ni": 1.75, "Rh": 0.25}}, "ground_state": {"method": "r²SCAN+U", "program": "dft", "energy_above_hull_meV_per_atom": 51, "band_gap_eV": 0.0, "band_gap_with_spin_orbit_eV": 0.0, "magnetic_order": "ferromagnetic"}, "notes_on_the_results": {"notes": ["It is a half-metal in HSE06: the majority spin has a gap of 3.56 eV, with the Fermi level about 2.2 eV above the gap's lower edge.", "In r²SCAN+U it is a half-metal too.", "The remaining notes are on the crystal's structure and ground state.", "The ground state's Fermi level lies about 0.2 eV above a gap of about 0.9 eV, with 1 electron between them for every 18 atoms.", "The crystal comes out as a metal with its U, which suits insulators: a U favours moments, and an order of charges or orbitals that would open a gap can be missed."]}, "run_times": {"this_property": ["HSE06 single point with band energies (18 atoms, 4×4×4 k-mesh, bands at 3 k-points, spin-polarised): 3.1 min on 16 vCPUs (Intel Xeon).", "HSE06 single point with band energies (18 atoms, 4×4×4 k-mesh, bands at 3 k-points, spin-polarised): 87 s on 32 vCPUs (Intel Xeon).", "PBEsol+U single point, 2 runs (18 atoms, 2×2×2 k-mesh, spin-polarised): 9 to 12 s each on 4 vCPUs (Intel Xeon).", "PBEsol+U search for the lowest filling of the orbitals (18 atoms, 2×2×2 k-mesh, spin-polarised, light settings): 60 s on 4 vCPUs (Intel Xeon).", "Together these used 1.7 vCPU-hours."]}}